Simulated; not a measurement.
{"material": "amorphous Zr₃₉Hf₃₅Al₂₆ oxide", "family": "amorphous high-κ oxides", "design": {"base": "Hf", "second": "Al", "second_percent": 26, "third": "Zr", "third_percent": 39, "fourth": null, "fourth_percent": 0, "nitrogen": 0}, "nominal_atomic_percent": {"Al": 9.06, "Hf": 12.2, "O": 65.16, "Zr": 13.59}, "method": "One cell of this glass, which learned potentials quenched from the melt and DFT then relaxed. One cell's values scatter about the glass's. Springs kept the hot anions from pairing. So fast a quench leaves more disorder than a real glass has, and the composition may really crystallise or unmix. VASP then calculated the cells in r²SCAN+rVV10 at one k-point, without spin. A cell counts as relaxed if no force is over 0.15 eV/Å. A learned potential proposes how the ions follow a strain or a field, and directions in which it slides are pinned. That can leave one cell's modulus a fifth too high. The moduli are Voigt's averages, an upper bound. Neighbours are counted within 1.32 times the cation's usual distance to its three nearest anions, and their means are over the cations. The mean bond length averages each kind of bond's median. The formation energy is from the elements' crystals and molecules, whose runs had their own cutoff and k-meshes, with no correction. The electrons' responses are plain r²SCAN's. The spectrum is of independent electrons on a finer mesh, with the empty bands raised by HSE06's shift. Tauc's line is fitted where α is 30,000 to 200,000 per cm, and no gap is given where it ends well below the cells' lowest transitions. The index is at 633 nm, from ε∞ in a finite field, with that spectrum's dispersion.", "check_against_measurements": {"summary": "Against measurements on dense films and bulk glasses of oxides and oxynitrides, this method's mean error, and its root-mean-square error in a change, were: density 1% low and 5% (45 cases); Young's modulus 18% low and 21% (29 cases); index 1% high and 3% (34 cases); dielectric constant κ 3% low and 37% (76 cases); Tauc gap 13% low and 23% (31 cases, and 1 with no value). Over amorphous materials of all sorts, they were 1% high and 2% for 50 bond lengths, and 1% high and 13% for 53 coordination numbers. No formation energy or thermal conductivity was compared.", "properties": {"density": {"bar": "met", "least_change_taken_as_resolved": "12%"}, "Young's modulus": {"bar": "missed, with an error in a change of 21% (23% among films), against a bar of 11% and 64% for predicting no change", "least_change_taken_as_resolved": "26%"}, "refractive index": {"bar": "missed, with an error in a change of 4.1% among films, against a bar of 3.5% and 19% for predicting no change", "least_change_taken_as_resolved": "7%"}, "dielectric constant κ": {"bar": "missed, with an error in a change of 37% (45% among films), against a bar of 15% and 90% for predicting no change", "least_change_taken_as_resolved": "57%"}, "Tauc gap": {"bar": "missed, with an error in a change of 23%, against a bar of 9% and 39% for predicting no change", "least_change_taken_as_resolved": "26%"}, "mean bond length": {"bar": "missed, with an error in a change of 2.7% among films, against a bar of 2% and 22% for predicting no change", "least_change_taken_as_resolved": "4%"}, "mean coordination number": {"bar": "missed, with an error in a change of 13% (15% among films), against a bar of 10% and 69% for predicting no change", "least_change_taken_as_resolved": "17%"}}}, "known_limit": "In the comparison with measurements, five of nine films with much La or Zr had a calculated κ of 1.6 to 1.8 times the measured one, though two of LaLuO₃ had a third too little. So a rise in κ that comes from adding either may not be real.", "atoms_in_the_cell": {"Al": 8, "Hf": 12, "O": 64, "Zr": 14}, "density_g_per_cm3": 6.517, "youngs_modulus_gpa": 136.414, "mean_coordination": 5.824, "mean_bond_length_angstrom": 2.062, "formation_energy_ev_per_atom": -3.574, "static_dielectric_constant": 20.079, "refractive_index": 2.055, "tauc_gap_ev": 5.356, "bulk_modulus_gpa": 123.094, "shear_modulus_gpa": 51.857, "electronic_dielectric_constant": 4.099, "hse06_gap_between_levels_at_gamma_ev": 5.039, "failures": [], "structure_from_the_learned_potential": {"cubic_cell_side_angstrom": 10.61, "positions_angstrom": {"Al": [[0.641, 0.39, 0.711], [4.737, 0.911, 4.52], [10.339, 8.261, 7.94], [2.287, 9.725, 9.231], [2.088, 3.795, 6.163], [1.537, 6.66, 6.054], [9.466, 7.631, 4.825], [6.908, 0.813, 6.457]], "Hf": [[9.558, 5.919, 10.324], [3.149, 1.902, 0.259], [2.812, 10.052, 6.204], [2.115, 6.744, 9.671], [6.73, 1.602, 1.583], [1.507, 9.285, 3.605], [9.415, 4.311, 5.492], [0.34, 5.819, 2.574], [5.608, 4.044, 5.461], [7.869, 3.249, 8.951], [9.02, 10.237, 2.552], [7.489, 6.389, 7.659]], "O": [[0.523, 3.814, 2.575], [0.76, 5.021, 6.007], [8.509, 1.463, 2.675], [2.633, 1.96, 2.268], [3.178, 5.894, 5.571], [2.345, 8.171, 5.117], [2.208, 3.11, 4.547], [9.098, 5.24, 1.702], [5.186, 7.467, 5.375], [3.353, 10.394, 4.057], [2.227, 6.841, 7.65], [0.945, 1.986, 0.09], [7.641, 1.65, 10.343], [5.748, 3.166, 9.212], [0.511, 0.203, 2.495], [3.764, 0.405, 8.965], [3.976, 1.033, 6.211], [9.487, 1.883, 8.427], [3.389, 8.358, 9.468], [7.193, 9.166, 9.853], [9.543, 9.831, 7.874], [5.827, 5.41, 6.921], [3.852, 3.811, 0.948], [0.842, 5.168, 9.189], [6.016, 6.122, 1.176], [5.012, 5.197, 3.652], [6.55, 3.584, 1.572], [6.089, 10.435, 5.253], [2.41, 5.664, 3.01], [9.434, 3.883, 9.987], [7.946, 7.345, 5.884], [7.325, 5.236, 9.495], [0.897, 8.42, 9.28], [10.155, 2.556, 5.023], [9.625, 5.875, 4.256], [5.083, 8.93, 0.459], [7.286, 9.933, 1.784], [0.038, 7.718, 6.232], [2.858, 2.909, 9.161], [7.481, 4.251, 4.543], [6.246, 2.473, 6.603], [4.128, 8.954, 7.174], [1.533, 10.396, 7.704], [8.474, 4.439, 7.241], [8.727, 9.234, 4.281], [4.9, 1.017, 0.637], [0.958, 0.102, 5.121], [0.735, 6.452, 0.71], [6.506, 0.309, 8.106], [7.45, 7.209, 3.093], [2.249, 10.41, 0.341], [5.488, 0.654, 2.934], [8.555, 0.889, 6.067], [5.993, 7.592, 8.247], [8.637, 7.477, 0.531], [1.076, 2.633, 7.157], [0.116, 7.881, 3.374], [3.781, 3.656, 6.721], [9.263, 6.967, 8.517], [2.803, 8.403, 2.406], [5.267, 8.439, 3.013], [4.764, 2.698, 4.183], [9.692, 10.324, 0.418], [3.989, 5.811, 9.36]], "Zr": [[4.276, 6.84, 7.241], [3.844, 7.0, 3.844], [4.42, 2.155, 7.933], [8.418, 10.597, 9.4], [0.808, 2.155, 3.485], [6.673, 8.537, 4.562], [3.456, 3.814, 2.982], [7.336, 5.201, 2.665], [6.866, 8.026, 1.11], [4.257, 9.941, 1.952], [5.271, 9.408, 9.035], [10.365, 0.918, 6.69], [5.319, 4.787, 10.438], [0.629, 3.182, 9.084]]}}, "structure_relaxed_by_dft": {"cubic_cell_side_angstrom": 10.588, "positions_angstrom": {"Al": [[0.643, 0.36, 0.696], [4.717, 0.913, 4.508], [10.318, 8.246, 7.918], [2.285, 9.701, 9.197], [2.082, 3.79, 6.138], [1.537, 6.646, 6.041], [9.441, 7.605, 4.813], [6.895, 0.826, 6.435]], "Hf": [[9.53, 5.911, 10.309], [3.144, 1.895, 0.252], [2.81, 10.034, 6.177], [2.11, 6.728, 9.663], [6.722, 1.594, 1.583], [1.492, 9.257, 3.592], [9.39, 4.293, 5.49], [0.335, 5.805, 2.568], [5.587, 4.06, 5.448], [7.856, 3.241, 8.936], [9.008, 10.203, 2.54], [7.471, 6.375, 7.654]], "O": [[0.544, 3.798, 2.545], [0.755, 5.014, 5.989], [8.518, 1.465, 2.656], [2.638, 1.919, 2.268], [3.179, 5.875, 5.563], [2.335, 8.146, 5.106], [2.196, 3.095, 4.529], [9.079, 5.223, 1.698], [5.177, 7.455, 5.372], [3.349, 10.356, 4.054], [2.218, 6.814, 7.641], [0.948, 1.955, 0.083], [7.629, 1.651, 10.325], [5.741, 3.165, 9.183], [0.514, 0.183, 2.475], [3.747, 0.415, 8.941], [3.96, 1.047, 6.191], [9.464, 1.877, 8.407], [3.399, 8.336, 9.41], [7.171, 9.171, 9.854], [9.523, 9.81, 7.844], [5.808, 5.401, 6.929], [3.833, 3.789, 0.949], [0.837, 5.166, 9.177], [6.0, 6.11, 1.184], [5.007, 5.185, 3.651], [6.524, 3.574, 1.568], [6.072, 10.427, 5.238], [2.404, 5.656, 3.002], [9.423, 3.871, 9.972], [7.93, 7.312, 5.877], [7.319, 5.227, 9.491], [0.899, 8.405, 9.258], [10.139, 2.549, 5.009], [9.603, 5.853, 4.247], [5.051, 8.903, 0.463], [7.26, 9.917, 1.806], [0.04, 7.703, 6.215], [2.843, 2.913, 9.137], [7.466, 4.249, 4.547], [6.236, 2.483, 6.585], [4.134, 8.954, 7.143], [1.529, 10.381, 7.682], [8.458, 4.428, 7.236], [8.71, 9.208, 4.28], [4.904, 1.012, 0.615], [0.962, 0.107, 5.093], [0.73, 6.451, 0.715], [6.507, 0.324, 8.084], [7.442, 7.192, 3.097], [2.259, 10.368, 0.34], [5.468, 0.664, 2.927], [8.539, 0.887, 6.037], [5.989, 7.587, 8.249], [8.618, 7.47, 0.549], [1.072, 2.637, 7.136], [0.102, 7.856, 3.358], [3.769, 3.658, 6.702], [9.243, 6.957, 8.5], [2.789, 8.388, 2.396], [5.257, 8.421, 3.007], [4.752, 2.695, 4.18], [9.663, 10.288, 0.415], [3.974, 5.801, 9.374]], "Zr": [[4.268, 6.84, 7.249], [3.838, 6.986, 3.835], [4.41, 2.161, 7.911], [8.402, 10.585, 9.367], [0.788, 2.133, 3.461], [6.66, 8.526, 4.555], [3.441, 3.793, 2.978], [7.317, 5.189, 2.672], [6.836, 8.013, 1.115], [4.235, 9.93, 1.948], [5.261, 9.401, 9.025], [10.351, 0.915, 6.665], [5.315, 4.766, 10.431], [0.627, 3.179, 9.068]]}}, "run_times": ["melt and quench on the learned potential PET-MAD-S 1.6 (with VASP's single points, to correct its pressure), 6 runs (98 to 103 atoms): 6,511 to 8,681 s each on 4 vCPUs (AMD EPYC).", "r²SCAN+rVV10 relaxation in VASP, 6 runs (98 to 103 atoms): 262 to 781 s each on 16 vCPUs (AMD EPYC, Intel Xeon).", "r²SCAN response to a field in VASP, 4 runs (98 to 103 atoms): 1,046 to 3,095 s each on 16 vCPUs (AMD EPYC, Intel Xeon).", "r²SCAN+rVV10 force constants in VASP, 4 runs (98 to 103 atoms): 415 to 640 s each on 16 vCPUs (AMD EPYC, Intel Xeon).", "r²SCAN+rVV10 elastic constants in VASP, 6 runs (98 to 103 atoms): 731 to 1,365 s each on 16 vCPUs (AMD EPYC).", "HSE06 levels in VASP, 4 runs (98 to 103 atoms): 178 to 349 s each on 16 vCPUs (AMD EPYC, Intel Xeon).", "r²SCAN optical spectrum in VASP, 4 runs (98 to 103 atoms): 566 to 1,332 s each on 16 vCPUs (AMD EPYC, Intel Xeon)."]}